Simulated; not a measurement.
{"fragment": "CH3C(CH2)(CH3)N", "formula": "C4H8N", "face": "β-Mo₂N(001)", "about": "Part of a network of reactions for the thermal atomic layer deposition of Mo2N on itself. The slab was cut from the crystal at rev-vdW-DF2's lattice (a = 4.244, c = 7.987 Å), and is 10.3 Å thick, with its lowest 67% of atoms held and Mo and N outermost. In rev-vdW-DF2 it had the lowest surface energy of 12 endings with the film's own formula, of 8 low-index faces that aren't polar, each in its smallest cell. In rev-vdW-DF2's tests of this slab with Cl, CO and an adatom, a finer k-mesh than the energies' moved an energy of adsorption by up to 0.03 eV (1.3%), a wider cell (where the site was the same) by 0.01 eV (0.4%), and more held layers by 0.01 eV (0.6%), where the percentages are of those energies' mean size. In rev-vdW-DF2 3.5% of the bulk crystal's phonon modes are imaginary, down to 125i cm⁻¹, so it may distort, though this slab didn't. By that functional's static energies this ending would take up more N wherever the film is stable, so a lone fragment here binds to a face that would probably be partly covered. Vibrations are taken on a rigid slab, so by the reduced mass the stretch of a bond to one of its N, other than H's, can be a quarter or more too low. The film is taken to be this form of the crystal, though it may grow in another, or be amorphous.", "method": "Plane-wave PAW DFT. rev-vdW-DF2 made the structures and vibrations, from starts that learned potentials proposed, and r²SCAN+rVV10, optB88-vdW and RPBE are single points on those structures. optB88-vdW is close kin to rev-vdW-DF2, so their agreement shows little, and RPBE has no dispersion, so it binds large fragments too weakly. A star marks what is adsorbed. Each fragment is alone in its cell on a clean face, where a film that grows is crowded and rough. Energies are electronic, with no zero-point energy unless they say so. The slab is Mo72N36, with its lowest 72 atoms held, in a cell of 1.08 nm² by 27.5 Å, with a dipole correction. Its k-mesh is 2×2 shifted for structures and 3×3 shifted for energies, which are extrapolated from a Gaussian smearing of 0.2 eV. Each energy had a search for lower electronic states. rev-vdW-DF2's also tested for a magnet, and the other methods have spin only where it found one. Free molecules and solids were relaxed in rev-vdW-DF2 too, in cells and meshes of their own, and each method has one cutoff for them and the slab. Atoms count as bonded within 1.22 times the sum of their covalent radii plus 0.1 Å, and hollows of different stacking aren't told apart. Wavenumbers are with the slab held still, so by the reduced mass the stretch of a bond to one of its atoms is too low, by up to about half where that atom is much the lighter.", "search": "The learned potential PET-MAD relaxed 112 starts, which were made by docking it at random sites. It then tried 96 changes to the lowest. Another learned potential relaxed 144 more starts. DFT relaxed 2 of the proposed structures.", "known_errors": ["Against 9 binding energies of H, O and small molecules on Ru, Rh and Ir, derived from measurements, the mean absolute error was 0.33 eV (29% of the mean size) in rev-vdW-DF2, 0.49 (43%) in r²SCAN+rVV10, 0.33 (29%) in optB88-vdW and 0.29 (25%) in RPBE. In rev-vdW-DF2, all of them were too strong. RPBE's error is mostly that of NH₃ and two alkanes, which it binds too weakly or not at all. In rev-vdW-DF2, 7 differences between them of over 0.2 eV (0.61 on average) were 25% off, and 100% had the right sign. So rev-vdW-DF2 missed our pass mark (0.2 eV and 25%, with differences under 50% off and 85% right in sign). Trends between faces are barely tested. No measured case had a halogen, a precursor or a large ligand, or was on Mo or a compound.", "A random 75 early fragments were searched again, about three times as hard and from another seed. In rev-vdW-DF2 that found a state over 0.1 eV lower (3% of a mean formation energy) in 6 of them, by at most 0.8 eV. The larger ones among them had had about 50 to 65 starts on PET-MAD, where later ones have 112."], "first_starts_that_became_something_else_on_PET-MAD": {"cyclo[C(CH3)2CH2N]*": 32}, "formation_energy_eV": {"reaction": "4 CH4(g) + NH3(g) → CH3C(CH2)(CH3)N* + 5.5 H2(g)", "rev-vdW-DF2": 1.77, "r²SCAN+rVV10": 2.16, "optB88-vdW": 1.7, "RPBE": 3.81, "range": "2.11 eV, 89% of their mean size (0.46 eV without RPBE)", "signs": "agree"}, "in_rev-vdW-DF2": {"bonded": "C to 1 Mo; N to 4 Mo", "bonds_to_the_slab_Å": {"C1–Mo(s)": [2.22], "N13–Mo(s)": [2.22, 2.22, 2.25, 2.25]}, "own_bonds_Å": {"C1–C4": 1.54, "C4–C5": 1.53, "C4–C9": 1.53, "C4–N13": 1.52}, "bader_charge_e": -1.22, "bader_charges_e": {"C1": -0.27, "C4": 0.3, "C5": 0.0, "C9": 0.0, "N13": -1.18}, "work_function_eV": {"clean": 4.15, "with_it": 3.85}, "d_band_centre_of_the_bonded_atoms_when_clean_eV": -0.3, "largest_move_of_a_slab_atom_Å": 0.18, "wavenumbers_cm-1": "68 118 132 209 215 280 296 345 376 408 493 544 565 625 759 829 899 936 956 979 1004 1111 1185 1225 1338 1354 1392 1407 1424 1428 1441 2871 2874 2955 2957 2959 2996 3001 3014", "poses_and_their_eV_above_it_on_the_structures_mesh": [["C to 1 Mo; N to 4 Mo", 0.0], ["C to 1 Mo; N to 4 Mo", 0.1]], "structure_Å": "C1 0.00 0.00 2.04; H2 -0.29 0.98 2.45; H3 0.97 -0.30 2.45; C4 -1.08 -1.07 2.22; C5 -0.58 -2.33 2.92; H6 -1.34 -3.13 2.91; H7 0.33 -2.72 2.42; H8 -0.30 -2.11 3.96; C9 -2.34 -0.55 2.92; H10 -3.14 -1.31 2.91; H11 -2.72 0.36 2.41; H12 -2.12 -0.27 3.96; N13 -1.42 -1.41 0.78; Mo(s) 0.03 0.03 -0.18; Mo(s) -2.83 -2.81 -0.26; Mo(s) -2.81 -0.03 -0.26; Mo(s) -0.05 -2.81 -0.26"}, "run_times": ["a search for a fragment's poses with the learned potential PET-MAD (121 atoms): 739 s on 16 vCPUs (AMD EPYC).", "relaxations with a learned potential, and not DFT (121 atoms): 22 s on one shared H100.", "rev-vdW-DF2 relaxation of a slab, 3 runs (108 to 121 atoms): 56 to 361 s each on 16 vCPUs (AMD EPYC, Intel Xeon).", "rev-vdW-DF2 single point on a slab, with a search for lower electronic states, 3 runs (108 to 121 atoms): 31 to 1,487 s each on 16 vCPUs (AMD EPYC, Intel Xeon).", "r²SCAN+rVV10 single point on a slab, with a search for lower electronic states, 2 runs (108 to 121 atoms): 215 to 227 s each on 16 vCPUs (AMD EPYC).", "optB88-vdW single point on a slab, with a search for lower electronic states, 2 runs (108 to 121 atoms): 95 to 108 s each on 16 vCPUs (AMD EPYC, Intel Xeon).", "RPBE single point on a slab, with a search for lower electronic states, 2 runs (108 to 121 atoms): 122 to 207 s each on 16 vCPUs (Intel Xeon).", "rev-vdW-DF2 force constants of an adsorbate by finite differences in the DFT code, 3 runs (121 atoms): 492 to 765 s each on 16 vCPUs (AMD EPYC)."]}